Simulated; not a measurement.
{"reaction": "WF6(OH2) → WF6 + H2O", "what": "Loss of OH2 from aquahexafluorotungsten as a neutral molecule, in the gas", "ligands": {"OH2": "aqua"}, "about": "Each species is calculated as one uncharged molecule in vacuum, in its lowest form found, whatever its form in a real solid, liquid or vapour. Molecules are chosen to fill series, and some have never been made.", "series": ["Loss of L from WF6L as a neutral molecule, in the gas"], "method": {"program": "The DFT code, in Gaussian basis sets, with all electrons and scalar relativity (X2C).", "structures": "Shapes, conformers and spins were searched with the learned potential OrbMol-v2. The lowest few of each spin were then relaxed in PBE0-D3(BJ), which also gave the harmonic vibrations. That used x2c-TZVPPall on C and H, and the energies' basis on other atoms.", "energies": "Single points on those structures, each with a search for lower electronic states, in x2c-TZVPPall (quadruple zeta from K on) with added diffuse functions, and with no counterpoise correction. Open shells are unrestricted, and so is a singlet where that lowers it. Each species has the spin that is lowest in ωB97M-V, which is the main method. ωB97M(2) is a double hybrid.", "CCSD(T)": "On restricted Hartree–Fock orbitals, in x2c-TZVPPall, plus MP2's change on going to x2c-QZVPPall with added diffuse functions. Hf to Hg instead have cc-pwCVTZ-PP and cc-pwCVQZ-PP, with core potentials. The valence is correlated, with any shells just under it, and the rest is frozen. It isn't extrapolated to a complete basis.", "thermal_terms": "An ideal gas at 1 bar, of rigid rotors with PBE0-D3(BJ)'s unscaled harmonic vibrations. The entropy of modes under about 100 cm⁻¹ is damped by Grimme's formula. Only one conformer counts, so entropies and free energies of floppy molecules are rough. All the methods share these terms, and the spin–orbit shift.", "charges_and_bond_orders": "Intrinsic charges and spin populations come from the DFT code's own form of intrinsic atomic orbitals, and bond orders are Wiberg–Mayer indices in similar orbitals.", "spin_orbit_coupling": "Its shift is that of self-consistent two-component PBE0, in a triple-zeta basis with spin–orbit core potentials on heavy atoms. A light degenerate radical has its first-order lowering instead, and a free F, Cl or Br atom has its hydride's shift plus that lowering (an atom's from the DFT code's built-in PBE atom)."}, "check_against_measurements": "On 25 measured binding enthalpies of neutral ligands (mostly CO on transition metals, and amines and ethers on group 13), ωB97M-V is off by a mean of 13 kJ/mol (12%), and misses the marks that were set beforehand. Its changes between like molecules are 52% off, and 23 of the 27 clear ones have the right sign. The other methods' mean errors are PBE0-D3(BJ) 14% (a miss), r²SCAN-D4 17% (a miss), ωB97M(2) 27% (a miss), CCSD(T) 9.9% on 18. CCSD(T)'s leaves out 2 cases with a free Cu atom or opposed spins, withheld by a rule made after this check showed that such values can be far off.", "check_of_the_search": "Of 139 random reactions that were searched again, with 2.5 times the effort and other random starts, 0 of 263 species and 2 of 32 saddles came out over 4 kJ/mol lower. The largest fall in a barrier was 41 kJ/mol (13%). The reaction enthalpies moved by a mean of 0.1 kJ/mol (0.04%). That leaves out 1 whose repeat hadn't ended.", "products_less_reactants": {"enthalpy_at_298_K_kJ_per_mol": {"ωB97M-V": 3.3, "PBE0-D3(BJ)": 2.6, "r²SCAN-D4": 3.7, "ωB97M(2)": 3.3, "CCSD(T)": 3.1}, "agreement": "The 5 values leave its sign open, as at least one is within 4 kJ/mol of zero. They span 1 kJ/mol.", "its_parts_kJ_per_mol": {"ωB97M-V electronic energy": 8.4, "spin–orbit shift": 0.0, "PBE0-D3(BJ) zero-point energy": -2.3, "heating to 298 K": -2.8}, "PBE0-D3(BJ)_entropy_at_298_K_J_per_mol_K": 60, "ωB97M-V_Gibbs_energy_at_1_bar_kJ_per_mol": {"298 K": -15, "500 K": -31, "700 K": -47}, "D3(BJ)_dispersion's_part_of_PBE0's_value_kJ_per_mol": 3.5}, "the_broken_bond_in_PBE0-D3(BJ)": {"ligand": "OH2", "binds": "not bonded to the centre", "distances_Å": {"W–O": 3.727}, "bond_order": 0.0, "ligand's_intrinsic_charge_e": 0.0, "ligand's_Bader_charge_e": 0.01, "electronic_energy_to_part_the_unrelaxed_fragments_kJ_per_mol": 8, "their_relaxation_afterwards_kJ_per_mol": {"the rest": -1, "the ligand": 0}}, "ceilings_on_the_rate": {"method": "A rough ceiling, as no path was searched: the equilibrium constant, times the rate at which the two products would rejoin if every collision of hard spheres 5 Å across did so, and at most kT/h. A barrier to rejoining, a change of spin or the need to line up makes the real rate lower, perhaps by powers of ten. It's the forward rate alone, in the high-pressure limit, so a small molecule at a reactor's pressure can be far slower, and a surface far faster. The rates aren't checked against measurements, and an error of 10 kJ/mol changes one 8-fold at 300 °C. The methods share their entropies, whose error can be tenfold too, and isn't in the spread.", "200 °C": "In every method it's at the cap that kT/h sets, 10^13.0 per s, so the energies don't limit it.", "300 °C": "In every method it's at the cap that kT/h sets, 10^13.1 per s, so the energies don't limit it.", "400 °C": "In every method it's at the cap that kT/h sets, 10^13.1 per s, so the energies don't limit it."}, "species": [{"species": "WF6(OH2)", "name": "aquahexafluorotungsten", "formula": "H2F6OW", "spin": "singlet", "starts_relaxed": {"by the learned potential": 40, "by DFT, until clearly higher": 4}, "in_PBE0-D3(BJ)": {"bonds_to_the_centre": [{"ligand": "F", "count": 6, "distances_Å": {"W–F": 1.834}, "bond_order": 0.81, "relaxed_force_constant_N_per_m": 495, "ligand's_intrinsic_charge_e": -0.42}, {"ligand": "OH2", "count": 1, "binds": "not bonded to the centre", "distances_Å": {"W–O": 3.727}, "bond_order": 0.0, "ligand's_intrinsic_charge_e": 0.0}], "angles_degrees": {"F–W–F": [89, 90, 91, 178, 179]}, "centre's_charge_e": {"intrinsic": 2.49, "Bader": 3.57}, "dipole_moment_D": 2.2, "highest_filled_level_eV": -9.26, "orbital_gap_eV": 5.05, "zero_point_energy_kJ_per_mol": 97.0, "entropy_at_298_K_J_per_mol_K": 482, "strongest_harmonic_infrared_bands_[cm⁻¹,km/mol]": [[248, 109], [681, 24], [715, 819], [1636, 84], [3972, 67]], "atoms_Å": "W 0.000 0.000 0.000; F 0.201 -1.065 -1.480; F 0.124 1.484 -1.062; F -1.817 -0.013 -0.264; F -0.166 -1.505 1.036; F 1.807 -0.027 0.253; F -0.236 1.035 1.491; O 1.972 3.037 0.882; H 1.586 3.440 1.661; H 2.034 3.746 0.241"}}, {"species": "WF6", "name": "tungsten hexafluoride", "formula": "F6W", "spin": "singlet", "starts_relaxed": {"by the learned potential": 16, "by DFT, until clearly higher": 3}, "in_PBE0-D3(BJ)": {"bonds_to_the_centre": [{"ligand": "F", "count": 6, "distances_Å": {"W–F": 1.831}, "bond_order": 0.82, "relaxed_force_constant_N_per_m": 517, "ligand's_intrinsic_charge_e": -0.41}], "angles_degrees": {"F–W–F": [90, 180]}, "centre's_charge_e": {"intrinsic": 2.49, "Bader": 3.57}, "dipole_moment_D": 0.0, "highest_filled_level_eV": -12.77, "orbital_gap_eV": 8.29, "zero_point_energy_kJ_per_mol": 38.1, "entropy_at_298_K_J_per_mol_K": 353, "strongest_harmonic_infrared_bands_[cm⁻¹,km/mol]": [[246, 103], [716, 837]], "atoms_Å": "W 0.000 0.000 0.000; F -1.248 -1.282 -0.390; F 1.213 -0.853 -1.074; F 1.245 1.285 0.390; F -1.214 0.851 1.075; F 0.573 -0.989 1.431; F -0.570 0.990 -1.431"}}, {"species": "H2O", "name": "water", "formula": "H2O", "smiles": "O", "spin": "singlet"}], "notes_on_the_results": {"remarks": ["In the lowest form found, OH2 is only loosely held, over 1.3 times the sum of the covalent radii from the centre."]}, "run_times": ["search over shapes, conformers and spins, with the learned potential OrbMol-v2, 3 runs (3 to 10 atoms): 13 to 105 s each on 4 vCPUs (AMD EPYC).", "PBE0-D3(BJ) relaxations and vibrations, in the DFT code (10 atoms): 527 s on 8 vCPUs (AMD EPYC).", "single points in four functionals, with PBE0's charges and bond orders, in the DFT code (10 atoms): 93 s on 8 vCPUs (AMD EPYC).", "PBE0-D3(BJ) relaxations and vibrations, in the DFT code, 2 runs (3 to 7 atoms): 7 to 402 s each on 4 vCPUs (AMD EPYC).", "single points in four functionals, with PBE0's charges and bond orders, in the DFT code, 2 runs (3 to 7 atoms): 13 to 54 s each on 4 vCPUs (AMD EPYC).", "PBE0 single points without and with spin–orbit coupling, in the DFT code, 3 runs (3 to 10 atoms): 3 to 18 s each on 4 vCPUs (AMD EPYC).", "CCSD(T) in a triple-zeta basis, and MP2 in a quadruple-zeta one, in the DFT code, 2 runs (7 to 10 atoms): 54 to 319 s each on 16 vCPUs (AMD EPYC).", "CCSD(T) in a triple-zeta basis, and MP2 in a quadruple-zeta one, in the DFT code (3 atoms): 3 s on 4 vCPUs (AMD EPYC).", "PBE0-D3(BJ) single points of the two unrelaxed fragments, in the DFT code (7 atoms): 17 s on 4 vCPUs (AMD EPYC)."]}